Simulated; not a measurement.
{"formula": "Ba2MgIr4Ge4", "space_group": "Cmcm", "property": "relaxed structure and formation energy", "method": {"name": "r²SCAN", "program": "our DFT code", "known_error": "On alloys and other crystals with few anions or none in our tests, it missed measured formation enthalpies by 0.05 eV per atom and volumes by 1.5% on average. Its competing phases and elements may have used one too. Put on one zero, their energies agreed within 0.13 meV per atom in nine of ten, but about one magnetic run in fifty ended in another state."}, "notes": ["A learned potential took the relaxation's first steps, and DFT finished it. No distortion of lower symmetry was looked for, except any that an order of spins or orbitals brings, so the crystal may be unstable against one.", "The values with spin–orbit coupling rest on a further run, with no atom moved. All the others leave it out. In our tests on six compounds, our DFT code and VASP differed by 0.01 eV per atom on average in the coupling's effect on the formation energy.", "The hull is built from a list of measured and predicted phases of these elements, in the same method. Most of those were relaxed by a learned potential and then loosely by DFT, which in a few left the potential's cell as it was.", "In our tests the cohesive energies of 22 transition metals missed by 0.4 eV per atom on average, and a compound carries its elements' errors in proportion.", "The states at the Fermi level are averaged over about 0.1 eV.", "A label such as Ir1 counts that element's sites, in the structure's order.", "The formation energy is relative to bcc Ba, hcp Mg, fcc Ir and diamond Ge.", "Our list of phases has no other structure of this formula, so none was compared."], "structure": {"cell": {"a": 11.129, "b": 7.135, "c": 11.596}, "sites": [["Ba", "8e", 0.2048, 0, 0], ["Mg", "4c", 0, 0.0183, 0.25], ["Ir", "8f", 0, 0.3223, 0.6299], ["Ir", "8g", 0.1274, 0.3676, 0.25], ["Ge", "8f", 0, 0.3345, 0.0772], ["Ge", "8g", 0.1854, 0.7063, 0.25]], "relaxed_in": "r²SCAN", "before_relaxation": {"source": "a calculated one from the Materials Project", "space_group": "Cmcm", "cell": {"a": 11.201, "b": 7.193, "c": 11.727}, "sites": [["Ba", "8e", 0.2048, 0, 0], ["Mg", "4c", 0, 0.019, 0.25], ["Ir", "8f", 0, 0.3218, 0.6299], ["Ir", "8g", 0.1274, 0.3695, 0.25], ["Ge", "8f", 0, 0.3334, 0.0772], ["Ge", "8g", 0.1855, 0.7071, 0.25]]}}, "values": {"formation_energy_eV_per_atom": -0.678, "energy_above_hull_meV_per_atom": 0, "cohesive_energy_eV_per_atom": 5.2, "band_gap_eV": 0.0, "states_at_fermi_level_per_eV_per_atom": 0.4, "unenhanced_sommerfeld_coefficient_mJ_per_K2_per_mol_of_atoms": 0.95, "density_g_per_cm3": 9.8, "volume_Å3_per_atom": 20.93, "magnetic_order": "none", "formation_energy_with_spin_orbit_eV_per_atom": -0.664, "band_gap_with_spin_orbit_eV": 0.0, "states_at_fermi_level_with_spin_orbit_per_eV_per_atom": 0.42, "dimensions_of_bonding": 3, "is_polar": false, "nearest_neighbours_Å": {"Ir–Ge": 2.38, "Mg–Ir": 2.8, "Ba–Ge": 3.42}, "neighbours": {"Ba": "8 Ge at 3.42 to 3.60 Å, 4 Ir (2 at 3.57 and 2 at 3.58 Å), 2 Mg at 3.69 Å and 2 Ba at 3.71 Å", "Mg": "4 Ir (2 at 2.80 and 2 at 2.87 Å), 4 Ge (2 at 3.02 and 2 at 3.04 Å) and 4 Ba at 3.69 Å", "Ir1": "4 Ge (1 at 2.40, 2 at 2.50 and 1 at 2.52 Å), 3 Ir (1 at 2.78 and 2 at 2.97 Å), 1 Mg at 2.80 Å and 2 Ba at 3.57 Å", "Ir2": "4 Ge (1 at 2.38, 2 at 2.47 and 1 at 2.50 Å), 3 Ir (1 at 2.84 and 2 at 2.97 Å), 1 Mg at 2.87 Å and 2 Ba at 3.58 Å", "Ge1": "4 Ir (1 at 2.40, 2 at 2.47 and 1 at 2.52 Å), 1 Ge at 2.96 Å, 1 Mg at 3.02 Å and 4 Ba (2 at 3.42 and 2 at 3.60 Å)", "Ge2": "4 Ir (1 at 2.38 and 3 at 2.50 Å), 1 Mg at 3.04 Å and 4 Ba (2 at 3.47 and 2 at 3.58 Å)"}, "lowest_mixture_of_other_formulas": [{"formula": "BaIr2Ge2", "space_group": "P2_1/c", "share_of_atoms": 0.795, "formation_energy_eV_per_atom": -0.701, "structure_is_by_analogy": true}, {"formula": "Mg2IrGe", "space_group": "P6_3/mmc", "share_of_atoms": 0.091, "formation_energy_eV_per_atom": -0.527, "structure_is_from": "OQMD"}, {"formula": "BaMgGe", "space_group": "P4/nmm", "share_of_atoms": 0.068, "formation_energy_eV_per_atom": -0.643, "structure_is_from": "the Materials Project"}, {"formula": "MgIr", "space_group": "Cmce", "share_of_atoms": 0.045, "formation_energy_eV_per_atom": -0.401, "structure_is_from": "the Materials Project"}], "energy_above_that_mixture_meV_per_atom": -10}, "notes_on_the_results": {"notes": ["The relaxed crystal is itself among the listed phases, one from the Materials Project, and the Materials Project or the COD lists a sample in its space group.", "No lower state came from starting with parallel spins."]}, "run_times": {"relaxation_and_ground_state": ["Our DFT code, r²SCAN single point (22 atoms, 24 k-points, spin-polarised): 35 s on 4 vCPUs (AMD EPYC).", "Our DFT code, r²SCAN single point, 4 runs (22 atoms): from 10 s (96 k-points, light settings) to 25 s (180 k-points) on 16 vCPUs (AMD EPYC), summing to 76 s.", "Our DFT code, r²SCAN relaxation (22 atoms, 96 k-points, 6 steps): 26 s on 16 vCPUs (AMD EPYC).", "Our DFT code, r²SCAN single point with band energies (22 atoms, 108 k-points, bands at 109 k-points): 36 s on 16 vCPUs (AMD EPYC).", "Our DFT code, r²SCAN single point with density of states (22 atoms, 63 k-points, 504-point k-mesh for the density of states): 29 s on 16 vCPUs (AMD EPYC).", "Our DFT code, r²SCAN+SOC single point with density of states (22 atoms, 63 k-points, 504-point k-mesh for the density of states): 2.1 min on 16 vCPUs (AMD EPYC).", "Together these used 81 vCPU-minutes."]}}